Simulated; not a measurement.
{"material": "amorphous SiO₂/largely crystalline HfO₂ with an oxide layer of 50% Ge and 50% Ra", "family": "dipole layers between amorphous silica and largely crystalline hafnia", "design": {"dopant": "Ra", "codopant": "Ge", "share": 50}, "added_cations_1e14_per_cm2": {"Ge": 3.63, "Ra": 3.63}, "method": "Learned potentials made this structure. NEP89 quenched the two films, and PET-MAD relaxed them, and then, with every mass set to 25 u, melted the middle of the stack at 5000 K, held it at 3200 K for 4.5 ps, cooled it to 1400 K in 9 ps and then to 100 K, and relaxed it. r²SCAN at 500 eV (PAW, Γ point, dipole correction) then relaxed it for up to 12 steps, towards 0.12 eV/Å. Atoms tagged 0 stayed where the potentials put them, and those tagged 2 moved as one body. The undoped stacks' and crystalline oxides' values were calculated beforehand in the DFT code, with the same PAW files. A threshold shift is the vacuum step of a blank, which is the same stack with a layer of HfO₂, less this stack's.", "check_against_measurements": "This method missed its check: for six elements, differences between mean shifts were 0.32 V off, where 0.25 was allowed and predicting no change gives 0.44. That supports a large change's direction, and not its size. The other quantities are unchecked. No measured shift was compared for Ge. No measured shift was compared for Ra.", "limits": "There is no silicon channel, gate metal or fixed charge, and the layer was put at the interface by hand. The potentials have no explicit long-range electrostatics. PET-MAD's energies favour large dipoles more than r²SCAN's do, so it probably exaggerates differences between layers. The slab's free faces can set its gap. The melt's height is fixed by an assumed volume for each oxide, which the added thickness mostly repeats.", "note": "This is one small glass. Its step scatters from glass to glass by 0.6 to 1.2 V, depending on the layer, so only the mean of many is a prediction. A state's shares are as the DFT code divides it among the atoms, and another division would give other shares.", "zero_of_the_shifts": "The blank only adds HfO₂ to HfO₂, which should shift nothing, yet its vacuum step lies 0.26 ± 0.05 V from that of the stack with no layer, for an unknown cause. So the zero of these shifts is unsure by about that much, and those from the blank were mostly more negative than the measured ones.", "threshold_shift_of_all_cells_V": {"mean": -0.895, "standard_error": 0.082, "cells": 118, "mean_from_the_stack_with_no_layer": -0.644}, "r2SCAN": {"vacuum_step_hafnia_less_silica_eV": -0.872, "slab_gap_eV": 3.765, "highest_filled_state_shares": {"O": 0.94, "Si": 0.0, "Hf": 0.03, "Ge": 0.02, "Ra": 0.01}, "lowest_empty_state_shares": {"O": 0.6, "Si": 0.01, "Hf": 0.08, "Ge": 0.28, "Ra": 0.03}, "threshold_shift_V": -0.126, "largest_force_left_eV_per_angstrom": 0.549, "dopants": {"Ge": {"effective_coordination_number": 3.73, "oxygen_bond_angstrom": 1.752, "share_of_its_oxygens_on_Si": 0.07, "share_of_its_oxygens_on_Hf": 0.71}, "Ra": {"effective_coordination_number": 6.43, "oxygen_bond_angstrom": 2.889, "share_of_its_oxygens_on_Si": 0.15, "share_of_its_oxygens_on_Hf": 0.75}}, "Si_O_Si_bridges": 47, "oxygens_on_one_Si": 2, "O_O_bonds": 0}, "structure_from_the_learned_potentials": {"cell_angstrom": [10.5, 10.5, 30.0], "elements": "O O Si Si Si Si O Si O O O Si O O O O O O O O Si Si Si Si O O O O O O O Si O O O O O O Si O Si O O O Si Si Si Si O O Si Si Si O O O Si O O O O O O Si Si Si O O O O O O Hf O O O Hf O Hf O O Hf Hf O Hf O O O O Hf O Hf Hf O O O O O O O O O O O O O O O O Hf O O Hf Hf O Hf O O O O Hf Hf Hf O Hf Hf Hf Hf O O O O O O Hf O O O O Hf Hf O O Hf O O Ge Ra O O O O O O Ra O Ge Ra Ge O Ge O Ra O", "tags": "01000011111001110101001001000010001001101101101111101111101100010011000011211122222122212221112211222121211111121222211212121221121122211211212111111111111111111111", "positions_angstrom": [[1.488, 1.186, 7.087], [3.497, 1.405, 10.029], [5.208, 3.607, 6.431], [2.001, 6.512, 8.652], [0.108, 1.765, 7.782], [2.524, 10.424, 6.861], [0.248, 3.763, 11.216], [7.92, 0.975, 11.96], [3.629, 3.244, 11.742], [3.89, 0.52, 12.429], [6.89, 2.198, 12.224], [10.142, 4.735, 8.082], [2.964, 9.984, 8.38], [9.379, 9.002, 10.85], [4.76, 9.63, 10.38], [7.304, 0.128, 10.722], [0.076, 7.246, 5.288], [8.024, 0.017, 13.252], [6.92, 10.474, 6.3], [5.755, 9.201, 12.921], [5.449, 0.636, 6.634], [6.545, 5.991, 6.573], [4.271, 4.716, 11.662], [3.738, 6.014, 6.296], [5.057, 3.62, 8.048], [6.617, 3.773, 10.071], [7.717, 6.801, 5.817], [5.443, 2.107, 5.954], [2.614, 6.814, 5.464], [1.752, 9.341, 5.93], [2.205, 7.037, 10.182], [5.653, 4.68, 9.111], [9.348, 0.839, 7.272], [1.266, 7.563, 7.656], [7.353, 7.82, 10.506], [9.539, 5.99, 7.261], [3.376, 6.123, 7.881], [7.404, 5.921, 18.56], [9.492, 4.761, 10.927], [9.103, 8.836, 6.403], [4.475, 9.551, 11.983], [0.318, 1.76, 9.386], [10.342, 3.314, 7.301], [9.366, 1.526, 11.523], [6.873, 3.708, 11.66], [9.23, 7.217, 6.217], [3.178, 1.715, 11.591], [7.247, 9.132, 13.618], [4.529, 5.226, 10.142], [9.154, 4.51, 9.363], [0.201, 2.164, 10.93], [4.172, 0.146, 9.259], [2.479, 7.118, 11.794], [8.311, 4.361, 11.967], [9.629, 6.345, 11.217], [4.509, 3.989, 14.84], [8.698, 7.63, 11.466], [7.96, 9.428, 8.497], [1.485, 1.506, 11.773], [8.092, 7.841, 12.965], [6.523, 4.466, 6.005], [3.907, 4.44, 5.868], [3.986, 0.092, 6.114], [7.936, 9.3, 10.057], [1.427, 7.761, 6.039], [8.323, 10.082, 7.07], [5.741, 4.623, 12.391], [3.288, 5.786, 12.33], [5.176, 6.732, 6.106], [1.083, 5.178, 8.692], [6.45, 5.825, 8.224], [5.37, 0.556, 8.253], [7.449, 1.669, 20.508], [2.492, 2.343, 13.94], [7.532, 4.305, 22.89], [2.876, 4.509, 17.005], [2.423, 4.067, 15.052], [5.932, 3.748, 17.314], [7.532, 8.086, 24.269], [0.537, 6.839, 22.688], [4.032, 4.311, 22.9], [5.783, 5.422, 23.173], [4.03, 8.089, 24.275], [0.506, 9.344, 19.674], [5.782, 0.177, 23.182], [0.532, 4.31, 22.899], [9.282, 1.54, 24.662], [4.326, 5.817, 18.771], [2.281, 1.545, 24.669], [4.032, 2.841, 24.293], [5.782, 1.542, 24.659], [7.573, 2.267, 17.387], [9.299, 5.165, 18.412], [2.336, 6.3, 15.196], [2.282, 9.237, 24.706], [2.282, 3.989, 24.712], [10.011, 2.584, 20.481], [2.647, 8.375, 17.498], [9.278, 3.985, 24.711], [0.535, 9.564, 22.889], [4.024, 1.592, 22.706], [0.707, 4.649, 14.126], [2.281, 6.795, 24.653], [3.593, 8.354, 20.135], [7.531, 1.587, 22.704], [5.693, 5.641, 21.001], [9.667, 5.378, 20.502], [7.847, 3.357, 19.118], [5.634, 2.881, 20.249], [6.043, 4.663, 19.211], [9.812, 6.917, 17.989], [4.02, 6.84, 22.689], [0.399, 0.805, 20.44], [0.534, 8.087, 24.274], [5.784, 9.233, 24.701], [2.282, 0.183, 23.187], [7.532, 9.56, 22.883], [3.61, 1.991, 16.727], [9.913, 7.063, 14.985], [4.03, 9.564, 22.889], [2.427, 9.55, 19.126], [0.532, 2.84, 24.294], [4.11, 1.553, 20.572], [9.283, 6.79, 24.641], [0.748, 4.133, 20.542], [9.282, 5.421, 23.173], [2.282, 5.427, 23.178], [3.891, 6.528, 20.617], [5.864, 0.458, 21.058], [5.785, 3.987, 24.712], [7.331, 0.786, 18.68], [2.599, 2.942, 19.992], [5.78, 6.793, 24.64], [0.534, 1.592, 22.707], [7.532, 2.838, 24.29], [2.255, 5.494, 21.063], [9.015, 0.247, 21.029], [9.281, 9.23, 24.699], [0.657, 4.16, 18.558], [2.165, 2.727, 17.985], [9.284, 0.177, 23.182], [1.178, 1.032, 18.541], [7.53, 6.834, 22.685], [3.407, 6.546, 16.975], [1.086, 2.836, 16.185], [6.258, 1.669, 15.912], [4.963, 2.869, 16.078], [8.708, 8.033, 20.244], [10.074, 2.144, 14.041], [5.07, 7.093, 16.285], [3.883, 0.477, 18.931], [8.882, 3.95, 16.495], [1.15, 7.178, 12.7], [3.372, 8.404, 12.17], [7.272, 6.057, 15.206], [7.238, 8.854, 15.18], [1.144, 1.28, 13.847], [10.264, 9.21, 16.372], [0.783, 6.391, 14.244], [2.319, 0.355, 21.055], [9.926, 2.716, 15.698], [1.108, 10.195, 14.35], [5.439, 9.71, 16.949], [9.159, 1.376, 16.547]]}, "structure_after_r2SCAN": {"cell_angstrom": [10.5, 10.5, 30.0], "elements": "O O Si Si Si Si O Si O O O Si O O O O O O O O Si Si Si Si O O O O O O O Si O O O O O O Si O Si O O O Si Si Si Si O O Si Si Si O O O Si O O O O O O Si Si Si O O O O O O Hf O O O Hf O Hf O O Hf Hf O Hf O O O O Hf O Hf Hf O O O O O O O O O O O O O O O O Hf O O Hf Hf O Hf O O O O Hf Hf Hf O Hf Hf Hf Hf O O O O O O Hf O O O O Hf Hf O O Hf O O Ge Ra O O O O O O Ra O Ge Ra Ge O Ge O Ra O", "tags": "01000011111001110101001001000010001001101101101111101111101100010011000011211122222122212221112211222121211111121222211212121221121122211211212111111111111111111111", "positions_angstrom": [[1.488, 1.186, 7.087], [3.559, 1.415, 10.03], [5.208, 3.607, 6.431], [2.001, 6.512, 8.652], [0.108, 1.765, 7.782], [2.524, 10.424, 6.861], [0.242, 3.768, 11.222], [7.94, 0.968, 11.964], [3.61, 3.238, 11.742], [3.877, 0.517, 12.433], [6.9, 2.187, 12.218], [10.142, 4.735, 8.082], [2.964, 9.984, 8.38], [9.384, 8.996, 10.87], [4.761, 9.609, 10.353], [7.331, 0.141, 10.701], [0.076, 7.246, 5.288], [8.004, -0.005, 13.243], [6.92, 10.474, 6.3], [5.728, 9.212, 12.894], [5.449, 0.636, 6.634], [6.545, 5.991, 6.573], [4.259, 4.701, 11.66], [3.738, 6.014, 6.296], [5.057, 3.62, 8.048], [6.615, 3.772, 10.066], [7.717, 6.801, 5.817], [5.443, 2.107, 5.954], [2.614, 6.814, 5.464], [1.752, 9.341, 5.93], [2.191, 7.034, 10.187], [5.653, 4.68, 9.111], [9.348, 0.839, 7.272], [1.266, 7.563, 7.656], [7.357, 7.825, 10.515], [9.539, 5.99, 7.261], [3.376, 6.123, 7.881], [7.313, 5.846, 18.771], [9.491, 4.763, 10.94], [9.103, 8.836, 6.403], [4.465, 9.557, 11.946], [0.265, 1.775, 9.384], [10.342, 3.314, 7.301], [9.386, 1.531, 11.565], [6.863, 3.699, 11.663], [9.23, 7.217, 6.217], [3.143, 1.712, 11.579], [7.22, 9.121, 13.627], [4.527, 5.22, 10.137], [9.156, 4.537, 9.365], [0.229, 2.156, 10.958], [4.172, 0.146, 9.259], [2.466, 7.113, 11.807], [8.296, 4.359, 11.95], [9.62, 6.349, 11.245], [4.481, 4.12, 15.034], [8.69, 7.635, 11.502], [7.96, 9.428, 8.497], [1.523, 1.513, 11.697], [8.066, 7.831, 12.993], [6.523, 4.466, 6.005], [3.907, 4.44, 5.868], [3.986, 0.092, 6.114], [7.955, 9.297, 10.063], [1.427, 7.761, 6.039], [8.323, 10.082, 7.07], [5.717, 4.59, 12.391], [3.298, 5.795, 12.322], [5.176, 6.732, 6.106], [1.083, 5.178, 8.692], [6.45, 5.825, 8.224], [5.37, 0.556, 8.253], [7.455, 1.601, 20.654], [2.52, 2.45, 13.998], [7.477, 4.202, 23.036], [2.624, 4.548, 17.157], [2.401, 4.153, 15.2], [5.833, 3.663, 17.505], [7.478, 7.983, 24.414], [0.483, 6.736, 22.833], [3.978, 4.208, 23.045], [5.728, 5.318, 23.319], [3.976, 7.986, 24.42], [0.468, 9.279, 19.754], [5.728, 0.074, 23.327], [0.478, 4.207, 23.045], [9.227, 1.437, 24.807], [4.224, 5.702, 18.923], [2.227, 1.442, 24.815], [3.977, 2.738, 24.438], [5.728, 1.439, 24.805], [7.436, 2.101, 17.541], [9.193, 5.045, 18.588], [2.373, 6.366, 15.288], [2.228, 9.134, 24.851], [2.228, 3.886, 24.858], [9.873, 2.46, 20.675], [2.493, 8.381, 17.579], [9.224, 3.882, 24.856], [0.48, 9.461, 23.035], [3.97, 1.489, 22.852], [0.692, 4.731, 14.265], [2.226, 6.692, 24.798], [3.513, 8.244, 20.267], [7.476, 1.484, 22.85], [5.596, 5.538, 21.161], [9.616, 5.269, 20.657], [7.769, 3.274, 19.238], [5.587, 2.787, 20.407], [5.96, 4.576, 19.378], [9.661, 6.779, 18.044], [3.966, 6.737, 22.834], [0.339, 0.68, 20.569], [0.48, 7.984, 24.42], [5.73, 9.13, 24.846], [2.228, 0.08, 23.332], [7.478, 9.457, 23.028], [3.482, 2.074, 16.742], [9.978, 7.247, 15.056], [3.976, 9.461, 23.035], [2.427, 9.497, 19.26], [0.478, 2.737, 24.439], [4.096, 1.435, 20.692], [9.229, 6.687, 24.787], [0.664, 3.994, 20.704], [9.228, 5.318, 23.319], [2.227, 5.324, 23.324], [3.802, 6.421, 20.765], [5.809, 0.383, 21.222], [5.731, 3.884, 24.857], [7.358, 0.697, 18.888], [2.511, 2.849, 20.122], [5.726, 6.69, 24.785], [0.479, 1.489, 22.852], [7.478, 2.735, 24.435], [2.179, 5.369, 21.209], [8.978, 0.112, 21.196], [9.226, 9.127, 24.845], [0.519, 3.982, 18.708], [2.072, 2.661, 18.134], [9.229, 0.074, 23.328], [1.065, 0.987, 18.654], [7.476, 6.73, 22.831], [3.311, 6.566, 17.178], [1.024, 2.677, 16.203], [6.124, 1.629, 15.998], [4.918, 2.9, 16.187], [8.585, 7.958, 20.441], [10.061, 2.034, 14.224], [4.921, 7.164, 16.466], [3.796, 0.476, 18.994], [8.772, 3.909, 16.632], [1.169, 7.19, 12.752], [3.356, 8.418, 12.159], [7.27, 6.257, 15.635], [7.031, 8.894, 15.172], [1.231, 1.407, 14.468], [10.168, 9.184, 16.778], [0.805, 6.483, 14.35], [2.278, 0.251, 21.182], [9.783, 2.681, 15.858], [1.506, 10.359, 15.026], [4.433, 9.807, 15.832], [9.066, 1.322, 16.698]]}, "run_times": ["melt and quench of 2 cells with the learned potential PET-MAD, 64 runs (164 atoms): 2,034 to 4,594 s each on 4 vCPUs (AMD EPYC, Intel Xeon).", "r²SCAN relaxation, 128 runs (164 atoms): 271 to 3,019 s each on 16 vCPUs (AMD EPYC, Intel Xeon).", "HSE06 single point, 4 runs (164 atoms): 438 to 837 s each on 16 vCPUs (AMD EPYC, Intel Xeon)."]}